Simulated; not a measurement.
{"formula": "MgCrB4", "space_group": "P6/mmm", "property": "magnetic moments under pressure", "method": {"name": "r²SCAN, from cells of slightly less and more volume with the shape and atoms relaxed, at 0 K", "program": "dft", "known_error": "In our tests of r²SCAN on three strongly magnetic metals, the net moment's fall with pressure was within 12% of the measured one in two of them, but three times too small in YFe₂, and in 29 crystals whose d ln m/d ln V was 1 or more, another meta-GGA found no magnetic order in half, and typically differed by a factor of two in the rest."}, "notes": ["The remaining notes are on the crystal's structure and ground state.", "r²SCAN puts the magnetic metals Cr, Fe and Co too low in energy beside many of their compounds, so one that has been made can seem unstable, most of all where that element is among its competing phases.", "r²SCAN can give a metal moments that are too large, or that the real one lacks, and can choose the wrong order."], "caution": "The crystal's structure or ground state is in some doubt; see the notes after the results.", "structure": {"cell": {"a": 3.007, "c": 6.688}, "sites": [["Mg", "1a", 0, 0, 0], ["Cr", "1b", 0, 0, 0.5], ["B", "4h", "1/3", "2/3", 0.2686]], "relaxed_in": "r²SCAN", "starting_structure": "a calculated one from the Open Quantum Materials Database"}, "values": {"log_moment_slope_with_log_volume": 1.57, "hydrostatic_bulk_modulus_GPa": 170}, "ground_state": {"method": "r²SCAN", "program": "dft", "energy_above_hull_meV_per_atom": 16, "magnetic_order": "antiferromagnetic"}, "notes_on_the_results": {"notes": ["With 2% less and more volume (steps of 0.02 in ln V), and the shape and atoms relaxed, in the same magnetic order, the pressure changes by +3.54 and −3.26 GPa, which is a bulk modulus of 170 GPa. Each 1% of volume changes a by 0.28% and c by 0.45%.", "The integral of the spin density's size, which is 0.50 μB per atom, changes by −3.13% when squeezed and by +3.17% when stretched, so d ln m/d ln V is 1.57.", "The remaining notes are on the crystal's structure and ground state.", "The crystal lies 16 meV per atom above another structure of this formula, one from OQMD in space group Pbam.", "In its magnetic order, a distortion strains the crystal by up to 0.6%, which is averaged out in the structure that is given."]}, "run_times": {"this_property": ["r²SCAN relaxation in a fixed cell, 6 runs (12 atoms, 960 k-points, spin-polarised): from 12 s (1 step) to 20 s (3 steps) on 16 vCPUs (AMD EPYC), summing to 96 s."]}}